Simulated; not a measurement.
{"formula": "NaTlTiCl6", "space_group": "P312", "property": "band gap", "method": {"name": "HSE06, without phonons or spin–orbit coupling, but for the values that name the coupling", "program": "dft", "known_error": "We have no test on such crystals, and in our tests on other compounds of early transition metals HSE06 was usually wider than the measured gap, mostly an edge of absorption, by 0.4 to 1.0 eV."}, "notes": ["HSE06's band edges were sought on its k-mesh, at points where the ground state's bands lie at or near their edges, and where its own levels pointed to a narrower gap. So a place that symmetry doesn't fix is usually taken from those bands, and is only rough.", "The change that spin–orbit coupling makes to the gap is from HSE06 made self-consistent with it.", "In our tests on five halides of Tl or Pb, HSE06's gap with the coupling was 0.4 to 1.0 eV narrower than the measured one.", "Coordinates of k are in the reciprocal axes of the conventional cell."], "values": {"band_gap_eV": 2.45, "gap_type": "indirect", "valence_top_at": "A", "conduction_bottom_at": "L", "least_direct_gap_eV": 2.57, "least_direct_gap_at": "near k = (0, 0, 0.48)", "band_gap_with_spin_orbit_eV": 2.43, "least_direct_gap_with_spin_orbit_eV": 2.55}, "structure": {"cell": {"a": 6.79, "c": 6.325}, "sites": [["Na", "1a", 0, 0, 0], ["Tl", "1d", "1/3", "2/3", 0.5], ["Ti", "1e", "2/3", "1/3", 0], ["Cl", "6l", 0.3761, 0.0624, 0.7827]], "relaxed_in": "r²SCAN+rVV10", "starting_structure": "a calculated one from the Alexandria database"}, "ground_state": {"method": "r²SCAN+rVV10", "program": "dft", "energy_above_hull_meV_per_atom": 56, "band_gap_eV": 1.64, "band_gap_with_spin_orbit_eV": 1.63, "magnetic_order": "none"}, "run_times": {"this_property": ["HSE06 single point with band energies, 2 runs (9 atoms, bands at 3 k-points): 8 s (3×3×3 k-mesh) and 16 s (4×4×4 k-mesh) on 16 vCPUs (AMD EPYC).", "HSE06+SOC single point with band energies (9 atoms, 3×3×3 k-mesh, bands at 3 k-points): 2.0 min on 16 vCPUs (Intel Xeon).", "Together these used 39 vCPU-minutes."]}}